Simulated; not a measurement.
{"series": "A free film of a compound in the phase wurtzite (P6₃mc) with (11-20) faces, 10 layers of cations thick, at its crystal's own lattice, with 3 × (H2O taken up) on each face of the cell", "what_changes": "the compound", "about": "These values are gathered from the members' own records, and the series may have further members that aren't given here. A pair of members is compared in the methods that have both. The methods disagree on it if two put it in opposite orders, each by more than any stated margin, and it's otherwise too close to tell if one is within that margin. Signs are counted likewise. A percentage is null where the mean size is within the margin. Agreement between methods doesn't show that they're right.", "quantities": [{"quantity": "the mean surface energy of its two faces, against free H2O at 0 K, in J/m²", "methods_and_checks": ["Single points, in VASP unless another code is named, on r²SCAN+rVV10 structures that the learned potential PET-MAD searched, at 0 K with static nuclei. One-shot HSE06 is HSE06's energy and levels on r²SCAN+rVV10's orbitals, without self-consistency. r²SCAN+rVV10's adsorption energies of water, with no vibrations, against 10 heats measured on oxides' powders: 39% off on average (our mark is 25%), and 10 are too large in size; the changes between them are 59% off (mark 50%), and 26 of 33 go the right way. This missed our marks. r²SCAN+rVV10's adsorption energies of water and ammonia, with no vibrations, against 6 from thermal desorption off single faces of TiO2 and MgO: 24% off on average (our mark is 25%), and 5 are too large in size; the changes between them are 40% off (mark 50%), and 6 of 6 go the right way. This met our marks. r²SCAN+rVV10's surface energies with water, against 7 measured on powders: 62% off on average (our mark is 25%), and 0 are too large in size; the changes between them are 92% off (mark 50%), and 13 of 17 go the right way. This missed our marks. A search with twice the effort, from another seed, found a lower form, by over 0.02 J/m², in 3 of 34 films with an ending or moved ions that keep their phase. The largest gain was 0.09 J/m², or 8% of their mean surface energy. The records give the forms so found, but a film with no such start may have missed as much."], "members": [{"member": "AlN", "r²SCAN+rVV10": -2.424, "r²SCAN": -2.449, "PBEsol": -2.166, "LDA": -2.631, "one-shot HSE06": -2.116}, {"member": "GaN", "r²SCAN+rVV10": -1.179, "r²SCAN": -1.247, "PBEsol": -1.099, "LDA": -1.45, "one-shot HSE06": -1.038}, {"member": "ZnO", "note": "It was cut through a plane of cations, which left at least one face grooved or stepped, with its outer plane only partly filled. Its layers here are equal groups of cations in order of their heights as cut, and one may span two planes. It lies on another cut of the crystal than the one that breaks the fewest bonds, on which it ended higher or left its phase. Like films may lie on either cut, and a difference between them can be mainly due to that. The bare film that its change counts from lies on another cut of the crystal, so that change includes rearranging the film from one cut to the other. Some of its molecules are on no cation, and its levels depend on how those are turned, so they aren't compared.", "r²SCAN+rVV10": -0.649, "r²SCAN": -0.63, "PBEsol": -0.651, "LDA": -1.066, "one-shot HSE06": -0.513}], "agreement": {"margin": 0.02, "all methods": {"on_each_member's_sign": {"agree": 3, "disagree": 0}, "on_each_pair's_order": {"agree": 3, "disagree": 0}}, "r²SCAN against r²SCAN+rVV10": {"on_each_member's_sign": {"agree": 3, "disagree": 0}, "on_each_pair's_order": {"agree": 3, "disagree": 0}, "mean_difference": -0.0247, "mean_absolute_difference_as_percent_of_the_mean_size": 2.6, "mean_absolute_difference_in_changes_between_members_as_percent_of_their_mean_size": 4.9}, "PBEsol against r²SCAN+rVV10": {"on_each_member's_sign": {"agree": 3, "disagree": 0}, "on_each_pair's_order": {"agree": 3, "disagree": 0}, "mean_difference": 0.112, "mean_absolute_difference_as_percent_of_the_mean_size": 8.0, "mean_absolute_difference_in_changes_between_members_as_percent_of_their_mean_size": 14.6}, "LDA against r²SCAN+rVV10": {"on_each_member's_sign": {"agree": 3, "disagree": 0}, "on_each_pair's_order": {"agree": 3, "disagree": 0}, "mean_difference": -0.298, "mean_absolute_difference_as_percent_of_the_mean_size": 21.0, "mean_absolute_difference_in_changes_between_members_as_percent_of_their_mean_size": 11.8}, "one-shot HSE06 against r²SCAN+rVV10": {"on_each_member's_sign": {"agree": 3, "disagree": 0}, "on_each_pair's_order": {"agree": 3, "disagree": 0}, "mean_difference": 0.195, "mean_absolute_difference_as_percent_of_the_mean_size": 13.8, "mean_absolute_difference_in_changes_between_members_as_percent_of_their_mean_size": 9.7}}}, {"quantity": "the film's energy over the compound's usual crystal, against free H2O at 0 K, in meV per cation", "methods_and_checks": ["Single points, in VASP unless another code is named, on r²SCAN+rVV10 structures that the learned potential PET-MAD searched, at 0 K with static nuclei. One-shot HSE06 is HSE06's energy and levels on r²SCAN+rVV10's orbitals, without self-consistency. r²SCAN+rVV10's adsorption energies of water, with no vibrations, against 10 heats measured on oxides' powders: 39% off on average (our mark is 25%), and 10 are too large in size; the changes between them are 59% off (mark 50%), and 26 of 33 go the right way. This missed our marks. r²SCAN+rVV10's adsorption energies of water and ammonia, with no vibrations, against 6 from thermal desorption off single faces of TiO2 and MgO: 24% off on average (our mark is 25%), and 5 are too large in size; the changes between them are 40% off (mark 50%), and 6 of 6 go the right way. This met our marks. r²SCAN+rVV10's surface energies with water, against 7 measured on powders: 62% off on average (our mark is 25%), and 0 are too large in size; the changes between them are 92% off (mark 50%), and 13 of 17 go the right way. This missed our marks. A search with twice the effort, from another seed, found a lower form, by over 0.02 J/m², in 3 of 34 films with an ending or moved ions that keep their phase. The largest gain was 0.09 J/m², or 8% of their mean surface energy. The records give the forms so found, but a film with no such start may have missed as much."], "members": [{"member": "AlN", "r²SCAN+rVV10": -404.0, "r²SCAN": -408.2, "PBEsol": -360.9, "LDA": -438.5, "one-shot HSE06": -352.5}, {"member": "GaN", "r²SCAN+rVV10": -210.6, "r²SCAN": -222.7, "PBEsol": -196.3, "LDA": -259.1, "one-shot HSE06": -185.3}, {"member": "ZnO", "note": "It was cut through a plane of cations, which left at least one face grooved or stepped, with its outer plane only partly filled. Its layers here are equal groups of cations in order of their heights as cut, and one may span two planes. It lies on another cut of the crystal than the one that breaks the fewest bonds, on which it ended higher or left its phase. Like films may lie on either cut, and a difference between them can be mainly due to that. The bare film that its change counts from lies on another cut of the crystal, so that change includes rearranging the film from one cut to the other. Some of its molecules are on no cation, and its levels depend on how those are turned, so they aren't compared.", "r²SCAN+rVV10": -117.9, "r²SCAN": -114.4, "PBEsol": -118.3, "LDA": -193.7, "one-shot HSE06": -93.1}], "agreement": {"margin": 3.0, "all methods": {"on_each_member's_sign": {"agree": 3, "disagree": 0}, "on_each_pair's_order": {"agree": 3, "disagree": 0}}, "r²SCAN against r²SCAN+rVV10": {"on_each_member's_sign": {"agree": 3, "disagree": 0}, "on_each_pair's_order": {"agree": 3, "disagree": 0}, "mean_difference": -4.27, "mean_absolute_difference_as_percent_of_the_mean_size": 2.7, "mean_absolute_difference_in_changes_between_members_as_percent_of_their_mean_size": 5.5}, "PBEsol against r²SCAN+rVV10": {"on_each_member's_sign": {"agree": 3, "disagree": 0}, "on_each_pair's_order": {"agree": 3, "disagree": 0}, "mean_difference": 19.0, "mean_absolute_difference_as_percent_of_the_mean_size": 7.9, "mean_absolute_difference_in_changes_between_members_as_percent_of_their_mean_size": 15.2}, "LDA against r²SCAN+rVV10": {"on_each_member's_sign": {"agree": 3, "disagree": 0}, "on_each_pair's_order": {"agree": 3, "disagree": 0}, "mean_difference": -52.9, "mean_absolute_difference_as_percent_of_the_mean_size": 21.7, "mean_absolute_difference_in_changes_between_members_as_percent_of_their_mean_size": 14.4}, "one-shot HSE06 against r²SCAN+rVV10": {"on_each_member's_sign": {"agree": 3, "disagree": 0}, "on_each_pair's_order": {"agree": 3, "disagree": 0}, "mean_difference": 33.9, "mean_absolute_difference_as_percent_of_the_mean_size": 13.9, "mean_absolute_difference_in_changes_between_members_as_percent_of_their_mean_size": 9.3}}}, {"quantity": "the film's gap, in eV", "methods_and_checks": ["Single points, in VASP unless another code is named, on r²SCAN+rVV10 structures that the learned potential PET-MAD searched, at 0 K with static nuclei. One-shot HSE06 is HSE06's energy and levels on r²SCAN+rVV10's orbitals, without self-consistency. The crystals' ionisation energies in HSE06, one-shot or self-consistent, against 9 from photoemission on oxides and GaN: 7% off on average (our mark is 10%), and 3 are too large in size; the changes between them are 71% off (mark 50%), and 24 of 27 go the right way. This missed our marks. A search with twice the effort, from another seed, found a lower form, by over 0.02 J/m², in 3 of 34 films with an ending or moved ions that keep their phase. The largest gain was 0.09 J/m², or 8% of their mean surface energy. The records give the forms so found, but a film with no such start may have missed as much. With hydrogen on the faces, the levels depend on which of several nearly tied arrangements is lowest. In 33 of our first 94 watered films with several forms, those within 0.1 eV of each other differed by over 0.5 eV in the vacuum's step, and by up to 1.9 eV, or 30% of an ionisation energy. One-shot gaps are wider than self-consistent ones by 10% in TiO2, 32% in CeO2, and within 5% of them in our other compounds that had both."], "members": [{"member": "AlN", "r²SCAN+rVV10": 4.36, "one-shot HSE06": 5.24}, {"member": "GaN", "r²SCAN+rVV10": 2.64, "one-shot HSE06": 3.58}, {"member": "ZnO", "note": "It was cut through a plane of cations, which left at least one face grooved or stepped, with its outer plane only partly filled. Its layers here are equal groups of cations in order of their heights as cut, and one may span two planes. It lies on another cut of the crystal than the one that breaks the fewest bonds, on which it ended higher or left its phase. Like films may lie on either cut, and a difference between them can be mainly due to that. The bare film that its change counts from lies on another cut of the crystal, so that change includes rearranging the film from one cut to the other. Some of its molecules are on no cation, and its levels depend on how those are turned, so they aren't compared."}], "agreement": {"margin": 0.05, "one-shot HSE06 against r²SCAN+rVV10": {"on_each_member's_sign": {"agree": 2, "disagree": 0}, "on_each_pair's_order": {"agree": 1, "disagree": 0}, "mean_difference": 0.91, "mean_absolute_difference_as_percent_of_the_mean_size": 26.0, "mean_absolute_difference_in_changes_between_members_as_percent_of_their_mean_size": 3.5}}}, {"quantity": "the crystal's ionisation energy through the film's faces, as their mean, in eV", "methods_and_checks": ["Single points, in VASP unless another code is named, on r²SCAN+rVV10 structures that the learned potential PET-MAD searched, at 0 K with static nuclei. One-shot HSE06 is HSE06's energy and levels on r²SCAN+rVV10's orbitals, without self-consistency. The crystals' ionisation energies in HSE06, one-shot or self-consistent, against 9 from photoemission on oxides and GaN: 7% off on average (our mark is 10%), and 3 are too large in size; the changes between them are 71% off (mark 50%), and 24 of 27 go the right way. This missed our marks. A search with twice the effort, from another seed, found a lower form, by over 0.02 J/m², in 3 of 34 films with an ending or moved ions that keep their phase. The largest gain was 0.09 J/m², or 8% of their mean surface energy. The records give the forms so found, but a film with no such start may have missed as much. With hydrogen on the faces, the levels depend on which of several nearly tied arrangements is lowest. In 33 of our first 94 watered films with several forms, those within 0.1 eV of each other differed by over 0.5 eV in the vacuum's step, and by up to 1.9 eV, or 30% of an ionisation energy. One-shot gaps are wider than self-consistent ones by 10% in TiO2, 32% in CeO2, and within 5% of them in our other compounds that had both."], "members": [{"member": "AlN", "r²SCAN+rVV10": 6.2, "one-shot HSE06": 6.77}, {"member": "GaN", "r²SCAN+rVV10": 5.69, "one-shot HSE06": 6.23}, {"member": "ZnO", "note": "It was cut through a plane of cations, which left at least one face grooved or stepped, with its outer plane only partly filled. Its layers here are equal groups of cations in order of their heights as cut, and one may span two planes. It lies on another cut of the crystal than the one that breaks the fewest bonds, on which it ended higher or left its phase. Like films may lie on either cut, and a difference between them can be mainly due to that. The bare film that its change counts from lies on another cut of the crystal, so that change includes rearranging the film from one cut to the other. Some of its molecules are on no cation, and its levels depend on how those are turned, so they aren't compared."}], "agreement": {"margin": 0.05, "one-shot HSE06 against r²SCAN+rVV10": {"on_each_member's_sign": {"agree": 2, "disagree": 0}, "on_each_pair's_order": {"agree": 1, "disagree": 0}, "mean_difference": 0.555, "mean_absolute_difference_as_percent_of_the_mean_size": 9.3, "mean_absolute_difference_in_changes_between_members_as_percent_of_their_mean_size": 5.9}}}, {"quantity": "the energy of the change from the bare film, against free H2O at 0 K, in eV for each (H2O taken up)", "methods_and_checks": ["Single points, in VASP unless another code is named, on r²SCAN+rVV10 structures that the learned potential PET-MAD searched, at 0 K with static nuclei. One-shot HSE06 is HSE06's energy and levels on r²SCAN+rVV10's orbitals, without self-consistency. r²SCAN+rVV10's adsorption energies of water, with no vibrations, against 10 heats measured on oxides' powders: 39% off on average (our mark is 25%), and 10 are too large in size; the changes between them are 59% off (mark 50%), and 26 of 33 go the right way. This missed our marks. r²SCAN+rVV10's adsorption energies of water and ammonia, with no vibrations, against 6 from thermal desorption off single faces of TiO2 and MgO: 24% off on average (our mark is 25%), and 5 are too large in size; the changes between them are 40% off (mark 50%), and 6 of 6 go the right way. This met our marks. r²SCAN+rVV10's surface energies with water, against 7 measured on powders: 62% off on average (our mark is 25%), and 0 are too large in size; the changes between them are 92% off (mark 50%), and 13 of 17 go the right way. This missed our marks. A search with twice the effort, from another seed, found a lower form, by over 0.02 J/m², in 3 of 34 films with an ending or moved ions that keep their phase. The largest gain was 0.09 J/m², or 8% of their mean surface energy. The records give the forms so found, but a film with no such start may have missed as much."], "members": [{"member": "AlN", "r²SCAN+rVV10": -2.87, "r²SCAN": -2.773, "PBEsol": -2.561, "LDA": -2.895, "one-shot HSE06": -2.538}, {"member": "GaN", "r²SCAN+rVV10": -2.007, "r²SCAN": -1.911, "PBEsol": -1.764, "LDA": -2.079, "one-shot HSE06": -1.734}, {"member": "ZnO", "note": "It was cut through a plane of cations, which left at least one face grooved or stepped, with its outer plane only partly filled. Its layers here are equal groups of cations in order of their heights as cut, and one may span two planes. It lies on another cut of the crystal than the one that breaks the fewest bonds, on which it ended higher or left its phase. Like films may lie on either cut, and a difference between them can be mainly due to that. The bare film that its change counts from lies on another cut of the crystal, so that change includes rearranging the film from one cut to the other. Some of its molecules are on no cation, and its levels depend on how those are turned, so they aren't compared.", "r²SCAN+rVV10": -1.21, "r²SCAN": -1.087, "PBEsol": -1.028, "LDA": -1.383, "one-shot HSE06": -0.94}], "agreement": {"margin": 0.03, "all methods": {"on_each_member's_sign": {"agree": 3, "disagree": 0}, "on_each_pair's_order": {"agree": 3, "disagree": 0}}, "r²SCAN against r²SCAN+rVV10": {"on_each_member's_sign": {"agree": 3, "disagree": 0}, "on_each_pair's_order": {"agree": 3, "disagree": 0}, "mean_difference": 0.105, "mean_absolute_difference_as_percent_of_the_mean_size": 5.2, "mean_absolute_difference_in_changes_between_members_as_percent_of_their_mean_size": 1.6}, "PBEsol against r²SCAN+rVV10": {"on_each_member's_sign": {"agree": 3, "disagree": 0}, "on_each_pair's_order": {"agree": 3, "disagree": 0}, "mean_difference": 0.245, "mean_absolute_difference_as_percent_of_the_mean_size": 12.1, "mean_absolute_difference_in_changes_between_members_as_percent_of_their_mean_size": 7.7}, "LDA against r²SCAN+rVV10": {"on_each_member's_sign": {"agree": 3, "disagree": 0}, "on_each_pair's_order": {"agree": 3, "disagree": 0}, "mean_difference": -0.09, "mean_absolute_difference_as_percent_of_the_mean_size": 4.4, "mean_absolute_difference_in_changes_between_members_as_percent_of_their_mean_size": 8.9}, "one-shot HSE06 against r²SCAN+rVV10": {"on_each_member's_sign": {"agree": 3, "disagree": 0}, "on_each_pair's_order": {"agree": 3, "disagree": 0}, "mean_difference": 0.292, "mean_absolute_difference_as_percent_of_the_mean_size": 14.4, "mean_absolute_difference_in_changes_between_members_as_percent_of_their_mean_size": 3.7}}}, {"quantity": "the mean surface stress, in N/m", "methods_and_checks": ["Single points, in VASP unless another code is named, on r²SCAN+rVV10 structures that the learned potential PET-MAD searched, at 0 K with static nuclei. One-shot HSE06 is HSE06's energy and levels on r²SCAN+rVV10's orbitals, without self-consistency. It hasn't been checked against measurements. A search with twice the effort, from another seed, found a lower form, by over 0.02 J/m², in 3 of 34 films with an ending or moved ions that keep their phase. The largest gain was 0.09 J/m², or 8% of their mean surface energy. The records give the forms so found, but a film with no such start may have missed as much."], "members": [{"member": "AlN", "r²SCAN+rVV10": -0.03}, {"member": "GaN", "r²SCAN+rVV10": 0.77}, {"member": "ZnO", "note": "It was cut through a plane of cations, which left at least one face grooved or stepped, with its outer plane only partly filled. Its layers here are equal groups of cations in order of their heights as cut, and one may span two planes. It lies on another cut of the crystal than the one that breaks the fewest bonds, on which it ended higher or left its phase. Like films may lie on either cut, and a difference between them can be mainly due to that. The bare film that its change counts from lies on another cut of the crystal, so that change includes rearranging the film from one cut to the other. Some of its molecules are on no cation, and its levels depend on how those are turned, so they aren't compared.", "r²SCAN+rVV10": 0.03}]}, {"quantity": "the polar shift in the film's middle, as a percentage of the crystal's", "methods_and_checks": ["Single points, in VASP unless another code is named, on r²SCAN+rVV10 structures that the learned potential PET-MAD searched, at 0 K with static nuclei. One-shot HSE06 is HSE06's energy and levels on r²SCAN+rVV10's orbitals, without self-consistency. It hasn't been checked against measurements. A search with twice the effort, from another seed, found a lower form, by over 0.02 J/m², in 3 of 34 films with an ending or moved ions that keep their phase. The largest gain was 0.09 J/m², or 8% of their mean surface energy. The records give the forms so found, but a film with no such start may have missed as much. With hydrogen on the faces, the levels depend on which of several nearly tied arrangements is lowest. In 33 of our first 94 watered films with several forms, those within 0.1 eV of each other differed by over 0.5 eV in the vacuum's step, and by up to 1.9 eV, or 30% of an ionisation energy."], "members": [{"member": "AlN", "r²SCAN+rVV10": 100.0}, {"member": "GaN", "r²SCAN+rVV10": 100.0}, {"member": "ZnO", "note": "It was cut through a plane of cations, which left at least one face grooved or stepped, with its outer plane only partly filled. Its layers here are equal groups of cations in order of their heights as cut, and one may span two planes. It lies on another cut of the crystal than the one that breaks the fewest bonds, on which it ended higher or left its phase. Like films may lie on either cut, and a difference between them can be mainly due to that. The bare film that its change counts from lies on another cut of the crystal, so that change includes rearranging the film from one cut to the other. Some of its molecules are on no cation, and its levels depend on how those are turned, so they aren't compared.", "r²SCAN+rVV10": 100.0}]}]}